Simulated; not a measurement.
{"formula": "TiFeNiGa", "space_group": "F-43m", "property": "orbital make-up of the electronic states", "method": {"name": "r²SCAN, with Löwdin's projections of the states", "program": "our DFT code", "known_error": "In our tests on 61 crystals, our DFT code and VASP agreed within 0.05 eV on a centre and 1 point on a share nine times in ten, but another choice of orbitals often changes a share by 10 to 60% of itself, and typically moves a centre by 0.1 eV, or by 0.3 for an early metal's d and 0.7 for a metal's p."}, "notes": ["Our DFT code projects the states on free atoms' orbitals, made orthogonal by Löwdin's method, and our own script averages over energy, so counts and shares are approximate.", "A shell's centre is the mean energy of the middle 80% of its filled states, over all its element's atoms, and its marks are the means around their 10% and 90% points. Its count includes its share of the bonds, so a formally empty shell has one too.", "Energies are from the Fermi level, and states are counted down to −12 eV, or −17 for Ti 3d, Ga 4s and Ga 4p. A shell may have gaps between its marks, so its centre is a mean and needn't be a level. Weight in a distant band can pull a mark far out, and the centre too.", "Densities of states are of both spins, and are converged to about 5%, except beside narrow peaks and in dips. Those at the Fermi level are averaged over about 0.1 eV, so beside a steep edge they take in its tail.", "The rest of the states lies in shells that aren't named, such as most elements' outer s, or in no orbital, as between the atoms. Most metals' empty p shells aren't projected on, so their neighbours' counts and shares take in part of that weight.", "The remaining notes are on the crystal's structure and ground state.", "r²SCAN puts the magnetic metals Cr, Fe and Co too low in energy beside many of their compounds, so one that has been made can seem unstable, most of all where that element is among its competing phases.", "r²SCAN can give a metal moments that are too large, or that the real one lacks, and can choose the wrong order."], "values": {"filled_shells": {"Ti 3d": {"electrons_per_atom": 2.9, "centre_eV": -2.23, "lower_mark_eV": -5.0, "upper_mark_eV": -0.5}, "Fe 3d": {"electrons_per_atom": 6.9, "centre_eV": -1.72, "lower_mark_eV": -3.6, "upper_mark_eV": -0.5}, "Ni 3d": {"electrons_per_atom": 8.8, "centre_eV": -2.5, "lower_mark_eV": -3.7, "upper_mark_eV": -1.2}, "Ga 4s": {"electrons_per_atom": 1.2, "centre_eV": -7.63, "lower_mark_eV": -9.1, "upper_mark_eV": -3.7}, "Ga 4p": {"electrons_per_atom": 2.8, "centre_eV": -3.51, "lower_mark_eV": -5.7, "upper_mark_eV": -1.1}}, "states_at_the_fermi_level_per_eV_per_atom": 0.43, "mean_states_per_eV_per_atom_in_ranges_from_the_fermi_level": {"−1.5 to 0 eV": 1.0, "−0.3 to 0 eV": 0.51, "0 to 0.3 eV": 0.44, "0 to 1.5 eV": 0.54}, "shares_at_the_fermi_level_percent": {"Ti 3d": 29, "Fe 3d": 28, "Ni 3d": 25, "Ga 4p": 10, "Ga 4s": 1, "the rest": 8}, "states_at_the_fermi_level_per_eV_per_atom_of_its_element": {"Ti 3d": 0.49, "Fe 3d": 0.47, "Ni 3d": 0.42, "Ga 4s": 0.017, "Ga 4p": 0.18}}, "structure": {"cell": {"a": 5.849}, "sites": [["Ti", "4a", 0, 0, 0], ["Fe", "4c", 0.25, 0.25, 0.25], ["Ni", "4d", 0.75, 0.75, 0.75], ["Ga", "4b", 0.5, 0.5, 0.5]], "relaxed_in": "r²SCAN", "starting_structure": "a calculated one from the Open Quantum Materials Database"}, "ground_state": {"method": "r²SCAN", "program": "our DFT code", "energy_above_hull_meV_per_atom": 30, "magnetic_order": "antiferromagnetic"}, "notes_on_the_results": {"notes": ["Within 1.5 eV of the Fermi level the density of states, per eV and atom and averaged over about 0.1 eV, is highest (1.49) at −0.85 eV. Within 1.5 eV of the Fermi level it is lowest (0.39) at +0.85 eV."]}, "run_times": {"this_property": ["Our DFT code, r²SCAN single point with density of states (8 atoms, 486 k-points, 2,816-point k-mesh for the density of states, spin-polarised): 64 s on 16 vCPUs (Intel Xeon)."]}}